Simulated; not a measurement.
{"series": "The ions of LaCl₃₋ₙ(OMe)ₙ, in the gas", "what_changes": "the number of Cl ligands that OMe replaces, n", "about": "These values are gathered from the members' own records, and the series may have further members that aren't given here. A pair of members is compared in the methods that have both. The methods disagree on it if two put it in opposite orders, each by more than any stated margin, and it's otherwise too close to tell if one is within that margin. Signs are counted likewise. A percentage is null where the mean size is within the margin. Agreement between methods doesn't show that they're right.", "quantities": [{"quantity": "the vertical ionisation energy, in eV", "methods_and_checks": ["Single points in PySCF, in a triple-zeta basis with diffuse functions (quadruple zeta for CCSD(T)), on ωB97X-D3(BJ) structures, with a shared spin–orbit shift and, unless the value is vertical, zero-point energy. A member may never have been made. The check that follows covers only the members that are marked as within it. On 24 measured vertical ionisation energies of transition metals' compounds (d⁰ and d¹⁰ halides and oxides, metallocenes and two carbonyls), ωB97M-V is off by a mean of 0.22 eV (2.3%), which passes the limit of 5% that was set beforehand, as do its trends."], "members": [{"member": "LaCl3", "note": "It's within the check.", "ωB97M-V": 11.3, "PBE0-D3(BJ)": 10.7, "r²SCAN-D4": 10.38, "B2GP-PLYP-D3(BJ)": 11.04, "CCSD(T)": 11.32}, {"member": "LaCl2(OMe)", "ωB97M-V": 10.24, "PBE0-D3(BJ)": 9.8, "r²SCAN-D4": 9.46, "B2GP-PLYP-D3(BJ)": 10.33, "CCSD(T)": 10.39}, {"member": "La(OMe)3", "ωB97M-V": 9.25, "PBE0-D3(BJ)": 8.6, "r²SCAN-D4": 8.13, "B2GP-PLYP-D3(BJ)": 9.31, "CCSD(T)": 9.37}], "agreement": {"margin": 0.05, "all methods": {"on_each_member's_sign": {"agree": 3, "disagree": 0}, "on_each_pair's_order": {"agree": 3, "disagree": 0}}, "PBE0-D3(BJ) against ωB97M-V": {"on_each_member's_sign": {"agree": 3, "disagree": 0}, "on_each_pair's_order": {"agree": 3, "disagree": 0}, "mean_difference": -0.563, "mean_absolute_difference_as_percent_of_the_mean_size": 5.5, "mean_absolute_difference_in_changes_between_members_as_percent_of_their_mean_size": 10.2}, "r²SCAN-D4 against ωB97M-V": {"on_each_member's_sign": {"agree": 3, "disagree": 0}, "on_each_pair's_order": {"agree": 3, "disagree": 0}, "mean_difference": -0.94, "mean_absolute_difference_as_percent_of_the_mean_size": 9.2, "mean_absolute_difference_in_changes_between_members_as_percent_of_their_mean_size": 16.6}, "B2GP-PLYP-D3(BJ) against ωB97M-V": {"on_each_member's_sign": {"agree": 3, "disagree": 0}, "on_each_pair's_order": {"agree": 3, "disagree": 0}, "mean_difference": -0.0367, "mean_absolute_difference_as_percent_of_the_mean_size": 1.3, "mean_absolute_difference_in_changes_between_members_as_percent_of_their_mean_size": 17.1}, "CCSD(T) against ωB97M-V": {"on_each_member's_sign": {"agree": 3, "disagree": 0}, "on_each_pair's_order": {"agree": 3, "disagree": 0}, "mean_difference": 0.0967, "mean_absolute_difference_as_percent_of_the_mean_size": 0.9, "mean_absolute_difference_in_changes_between_members_as_percent_of_their_mean_size": 6.3}}}, {"quantity": "the adiabatic ionisation energy, in eV", "methods_and_checks": ["Single points in PySCF, in a triple-zeta basis with diffuse functions (quadruple zeta for CCSD(T)), on ωB97X-D3(BJ) structures, with a shared spin–orbit shift and, unless the value is vertical, zero-point energy. A member may never have been made. Each ion has the lowest form that any start reached. Other isomers weren't searched for, and may lie lower. The check that follows covers only the members that are marked as within it. On 23 measured adiabatic ionisation energies of transition metals' compounds (small oxides, carbonyls, Cp compounds and three monofluorides), ωB97M-V is off by a mean of 0.22 eV (2.9%), which passes the limit of 5% that was set beforehand, as do its trends."], "members": [{"member": "LaCl3", "ωB97M-V": 10.12, "PBE0-D3(BJ)": 9.94, "r²SCAN-D4": 9.87, "B2GP-PLYP-D3(BJ)": 10.11, "CCSD(T)": 10.2}, {"member": "LaCl2(OMe)", "ωB97M-V": 9.39, "PBE0-D3(BJ)": 9.24, "r²SCAN-D4": 9.14, "B2GP-PLYP-D3(BJ)": 9.47, "CCSD(T)": 9.55}, {"member": "La(OMe)3", "ωB97M-V": 8.27, "PBE0-D3(BJ)": 8.12, "r²SCAN-D4": 7.98, "B2GP-PLYP-D3(BJ)": 8.32, "CCSD(T)": 8.37}], "agreement": {"margin": 0.05, "all methods": {"on_each_member's_sign": {"agree": 3, "disagree": 0}, "on_each_pair's_order": {"agree": 3, "disagree": 0}}, "PBE0-D3(BJ) against ωB97M-V": {"on_each_member's_sign": {"agree": 3, "disagree": 0}, "on_each_pair's_order": {"agree": 3, "disagree": 0}, "mean_difference": -0.16, "mean_absolute_difference_as_percent_of_the_mean_size": 1.7, "mean_absolute_difference_in_changes_between_members_as_percent_of_their_mean_size": 1.6}, "r²SCAN-D4 against ωB97M-V": {"on_each_member's_sign": {"agree": 3, "disagree": 0}, "on_each_pair's_order": {"agree": 3, "disagree": 0}, "mean_difference": -0.263, "mean_absolute_difference_as_percent_of_the_mean_size": 2.8, "mean_absolute_difference_in_changes_between_members_as_percent_of_their_mean_size": 2.2}, "B2GP-PLYP-D3(BJ) against ωB97M-V": {"on_each_member's_sign": {"agree": 3, "disagree": 0}, "on_each_pair's_order": {"agree": 3, "disagree": 0}, "mean_difference": 0.04, "mean_absolute_difference_as_percent_of_the_mean_size": 0.5, "mean_absolute_difference_in_changes_between_members_as_percent_of_their_mean_size": 4.9}, "CCSD(T) against ωB97M-V": {"on_each_member's_sign": {"agree": 3, "disagree": 0}, "on_each_pair's_order": {"agree": 3, "disagree": 0}, "mean_difference": 0.113, "mean_absolute_difference_as_percent_of_the_mean_size": 1.2, "mean_absolute_difference_in_changes_between_members_as_percent_of_their_mean_size": 4.3}}}, {"quantity": "the adiabatic electron affinity, in eV", "methods_and_checks": ["Single points in PySCF, in a triple-zeta basis with diffuse functions (quadruple zeta for CCSD(T)), on ωB97X-D3(BJ) structures, with a shared spin–orbit shift and, unless the value is vertical, zero-point energy. A member may never have been made. Each ion has the lowest form that any start reached. Other isomers weren't searched for, and may lie lower. The check that follows covers only the members that are marked as within it. On 36 measured adiabatic electron affinities of transition metals' compounds (mostly oxides and carbonyls, with only two halides), ωB97M-V is off by a mean of 0.20 eV (9.8%), which passes the limit of 12% that was set beforehand, as do its trends."], "members": [{"member": "LaCl3", "ωB97M-V": 1.35, "PBE0-D3(BJ)": 1.46, "r²SCAN-D4": 1.49, "B2GP-PLYP-D3(BJ)": 1.47, "CCSD(T)": 1.49}, {"member": "LaCl2(OMe)", "ωB97M-V": 0.92, "PBE0-D3(BJ)": 1.05, "r²SCAN-D4": 1.06, "B2GP-PLYP-D3(BJ)": 1.03, "CCSD(T)": 1.07}, {"member": "La(OMe)3", "ωB97M-V": 0.3, "PBE0-D3(BJ)": 0.47, "r²SCAN-D4": 0.47, "B2GP-PLYP-D3(BJ)": 0.41, "CCSD(T)": 0.45}], "agreement": {"margin": 0.05, "all methods": {"on_each_member's_sign": {"agree": 3, "disagree": 0}, "on_each_pair's_order": {"agree": 3, "disagree": 0}}, "PBE0-D3(BJ) against ωB97M-V": {"on_each_member's_sign": {"agree": 3, "disagree": 0}, "on_each_pair's_order": {"agree": 3, "disagree": 0}, "mean_difference": 0.137, "mean_absolute_difference_as_percent_of_the_mean_size": 16.0, "mean_absolute_difference_in_changes_between_members_as_percent_of_their_mean_size": 5.7}, "r²SCAN-D4 against ωB97M-V": {"on_each_member's_sign": {"agree": 3, "disagree": 0}, "on_each_pair's_order": {"agree": 3, "disagree": 0}, "mean_difference": 0.15, "mean_absolute_difference_as_percent_of_the_mean_size": 17.5, "mean_absolute_difference_in_changes_between_members_as_percent_of_their_mean_size": 2.9}, "B2GP-PLYP-D3(BJ) against ωB97M-V": {"on_each_member's_sign": {"agree": 3, "disagree": 0}, "on_each_pair's_order": {"agree": 3, "disagree": 0}, "mean_difference": 0.113, "mean_absolute_difference_as_percent_of_the_mean_size": 13.2, "mean_absolute_difference_in_changes_between_members_as_percent_of_their_mean_size": 1.0}, "CCSD(T) against ωB97M-V": {"on_each_member's_sign": {"agree": 3, "disagree": 0}, "on_each_pair's_order": {"agree": 3, "disagree": 0}, "mean_difference": 0.147, "mean_absolute_difference_as_percent_of_the_mean_size": 17.1, "mean_absolute_difference_in_changes_between_members_as_percent_of_their_mean_size": 1.0}}}, {"quantity": "the peak of the total cross section for ionisation by electrons, in Å²", "methods_and_checks": ["The binary-encounter-Bethe (BEB) model, on PySCF's Hartree–Fock orbitals with its threshold moved to DFT's ionisation energy, or on G₀W₀'s levels from ωB97X-D3(BJ). Both have core potentials beyond Ne. On 1 measured peak cross section of a transition metal's compound, BEB on Hartree–Fock's levels is off by 0.30 Å² (2.0%), but that is too few to judge."], "members": [{"member": "LaCl3", "BEB on Hartree–Fock's levels": 14.4, "BEB on G₀W₀'s levels": 15.9}, {"member": "LaCl2(OMe)", "BEB on Hartree–Fock's levels": 15.6, "BEB on G₀W₀'s levels": 17.6}, {"member": "La(OMe)3", "BEB on Hartree–Fock's levels": 19.2, "BEB on G₀W₀'s levels": 21.5}], "agreement": {"BEB on G₀W₀'s levels against BEB on Hartree–Fock's levels": {"on_each_member's_sign": {"agree": 3, "disagree": 0}, "on_each_pair's_order": {"agree": 3, "disagree": 0}, "mean_difference": 1.93, "mean_absolute_difference_as_percent_of_the_mean_size": 11.8, "mean_absolute_difference_in_changes_between_members_as_percent_of_their_mean_size": 16.7}}}, {"quantity": "the mean static electronic polarisability, in Å³", "methods_and_checks": ["ωB97M-V without its VV10 term, in PySCF, with all electrons in x2c-TZVPPall and diffuse functions. The polarisability is the electronic part alone, from the dipole in small static fields. The check that follows covers only the members that are marked as within it. On 16 measured polarisabilities (of hydrides, halides, three metallocenes and OsO4), ωB97M-V is off by a mean of 0.31 Å³ (3.6%), which passes the limit of 6% that was set beforehand, as do its trends."], "members": [{"member": "LaCl3", "ωB97M-V": 12.9}, {"member": "LaCl2(OMe)", "ωB97M-V": 13.4}, {"member": "La(OMe)3", "ωB97M-V": 14.7}]}]}